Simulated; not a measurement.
{"material": "Fm-3m Co(111) on Cmce Ga(001)", "family": "joints between two conductors", "design": {"substrate": "Ga", "film": "Co Fm-3m", "fit": 1}, "method": "One abrupt interface between two stoichiometric slabs in vacuum, at 0 K, with the film strained to the substrate. Indices are on the axes of each space group's standard setting. Each crystal was relaxed beforehand in r²SCAN+rVV10 in VASP. The learned potential PET-MAD ranked its faces and endings, and with D3 chose the arrangement, and but for magnetic metals and some other magnets set the film's thinning and inner displacements and each slab's far face, which DFT holds as they are. r²SCAN+rVV10 in our DFT code (PAW, 480 eV, dipole correction) relaxed up to 6 Å on each side of the interface, and the same atoms of each slab alone, for up to three pairs of endings. The values are those of the pair with the highest work of separation less the cost of its two cuts, which is the potential's less what the bare slabs gain in DFT.", "check_against_measurements": {"summary": "The works were compared with published values for 30 pairs. The 6 pairs of solid elements, whose values rest on estimated surface energies, were 0.27 J/m² off (root mean square), but the 24 of a metal on a carbide, nitride or boride, mostly measured as liquid drops and then raised by 28% (the median by which the solid metals' calculated surface energies exceed their liquids' measured surface tensions), were 1.3 J/m² too high on average, and their differences hardly beat predicting none (1.15 against 1.26 J/m²). The work functions of 41 faces, nearly all of elements, were 0.31 eV off, and 0.11 eV too low on average. Works between other compounds, and the distance, are unchecked. About a fifth of the library was added after this comparison: most of its magnets, ordered alloys and semimetals, every crystal of over 24 atoms, and those with Pr, Nd or a noble gas.", "properties": {"work of separation": {"bar": "missed, with an error in a change of 1.18 J/m², against a bar of 0.45 and 1.44 for predicting no change", "least_change_taken_as_resolved": "1.45 J/m²"}, "contact potential": {"bar": "missed, with an error in a change of 0.41 eV, against a bar of 0.30 and 0.82 for predicting no change", "least_change_taken_as_resolved": "0.45 eV"}}}, "warnings": ["Nothing tests how far the two crystals would react in time, or whether this interface could be grown. Other faces, endings or oxygen contents can give very different values."], "substrate": {"formula": "Ga", "space_group": "Cmce", "lattice_lengths_A": [4.465, 7.564, 4.483], "face": "(001)", "cells_in_the_ending": 1, "outer_planes_before_relaxing": "Ga, Ga at 0.8 Å, Ga at 2.2 Å, Ga at 3.0 Å", "bare_work_function_eV": 4.19}, "film": {"formula": "Co", "space_group": "Fm-3m", "lattice_lengths_A": [3.502, 3.502, 3.502], "face": "(111)", "cells_in_the_ending": 1, "outer_planes_before_relaxing": "Co, Co at 2.0 Å", "note": "The lattice lengths are the unstrained crystal's, and the bare levels the strained film's.", "bare_work_function_eV": 5.05}, "fit": "3 cells of Co(111) on 1 of Ga(001), with [11-2] along [1-10], in 16.9 Å² and 30 atoms; the film is strained by +4.1% and +1.8% in the plane and −3.2% along its normal", "values": {"work_of_separation_J_per_m2": 2.97, "shortest_distance_across_A": 2.45, "contact_potential_eV": 0.85}, "standard_errors": {}, "definitions": {"work_of_separation_J_per_m2": "The energy to part the interface into two relaxed slabs, with the film still strained.", "shortest_distance_across_A": "The shortest distance between an atom of the substrate and one of the film.", "contact_potential_eV": "The film's work function less the substrate's, on the bare faces that join."}, "search": ["the learned potential PET-MAD, with D3's dispersion, relaxed 32 placings, and has a work of separation of 3.69 J/m² for this one", "Ga ends, before relaxing and in one cell of its face, in Ga, Ga at 0.8 Å, Ga at 2.2 Å, Ga at 3.0 Å", "the potential has no spin, and was given Ni in place of Co", "in the search, ferromagnetic Co kept its bulk's structure throughout"], "other_endings": [], "bonding": "shortest distance across 2.45 Å (Co–Ga, the film's atom first); contacts within 1.17 times their covalent radii and 0.7 Å of both atoms' shortest: Co–Ga 35.5 per nm² at 2.45–2.59 Å", "structure": {"cell_A": [[4.392, 0.0, 0.0], [-2.122, 3.845, 0.0], [0.0, 0.0, 36.0]], "symbols": "Ga Ga Ga Ga Ga Ga Ga Ga Ga Ga Ga Ga Co Co Co Co Co Co Co Co Co Co Co Co Co Co Co Co Co Co", "substrate_atoms": 12, "positions_from_the_learned_potential_A": [[-0.09, 1.88, 6.55], [2.13, 0.7, 6.53], [-1.15, 3.37, 8.55], [3.27, 0.73, 9.08], [0.12, 2.52, 10.73], [2.15, 1.32, 11.44], [-1.11, 3.25, 12.93], [3.38, 0.61, 13.63], [-0.05, 2.49, 15.34], [2.02, 1.24, 15.74], [-0.79, 3.63, 17.79], [3.58, 1.09, 17.82], [0.62, 1.09, 29.47], [-0.8, 3.65, 27.52], [2.08, 1.09, 25.56], [0.62, 1.09, 23.61], [-0.8, 3.65, 21.65], [2.08, 1.09, 19.69], [2.84, 2.37, 29.47], [3.55, 1.09, 27.52], [-0.09, 2.37, 25.56], [2.84, 2.37, 23.61], [3.55, 1.09, 21.65], [-0.09, 2.37, 19.69], [0.67, 3.65, 29.47], [1.37, 2.37, 27.52], [2.13, 3.65, 25.56], [0.67, 3.65, 23.61], [1.37, 2.37, 21.65], [2.13, 3.65, 19.69]], "relaxed_positions_A": [[-0.09, 1.88, 6.55], [2.13, 0.7, 6.53], [-1.15, 3.37, 8.55], [3.27, 0.73, 9.08], [0.12, 2.52, 10.73], [2.15, 1.32, 11.44], [-1.11, 3.25, 12.93], [3.4, 0.59, 13.63], [-0.02, 2.54, 15.26], [2.03, 1.31, 15.72], [-0.78, 3.59, 17.66], [3.6, 1.05, 17.75], [0.64, 1.13, 29.58], [-0.77, 3.69, 27.63], [2.1, 1.13, 25.67], [0.63, 1.11, 23.68], [-0.8, 3.65, 21.68], [2.07, 1.08, 19.75], [2.86, 2.41, 29.58], [3.57, 1.13, 27.63], [-0.07, 2.41, 25.67], [2.85, 2.38, 23.68], [3.55, 1.09, 21.67], [-0.08, 2.38, 19.73], [0.69, 3.69, 29.58], [1.4, 2.41, 27.63], [2.15, 3.69, 25.67], [0.68, 3.67, 23.68], [1.38, 2.37, 21.69], [2.13, 3.62, 19.74]], "largest_force_eV_per_A": 0.028}, "run_times": ["structure search with the learned potential PET-MAD and D3 (30 atoms): 59 s on 16 vCPUs (Intel Xeon).", "r²SCAN+rVV10 relaxation of a slab in our DFT code, 3 runs (12 to 30 atoms): 42 to 166 s each on 16 vCPUs (AMD EPYC, Intel Xeon).", "r²SCAN+rVV10 single point of a slab in our DFT code, 3 runs (12 to 30 atoms): 8 to 98 s each on 16 vCPUs (AMD EPYC)."]}